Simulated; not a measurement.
{"material": "amorphous C₅₇H₂₅Si₁₈ at 2.700 g/cm³", "nominal_atomic_percent": {"C": 57.0, "H": 25.0, "Si": 18.0}, "how_its_cells_were_made": "Learned potentials (NEPs) cooled 6 melts of about 120 atoms (starting temperature 4000 K) at 8.8 K/ps, at the stated density. Of several coolings of each, the amorphous one of lowest energy was annealed by the learned potential PET-MAD. The amorphous ones were 5 from NEP89 and 1 from the NEP fitted to PBEsol. VASP, in r²SCAN+rVV10 without spin, then relaxed each glass's atoms at 0 K. Springs hindered gas molecules from forming while it was hot. The density is an input. So fast a quench leaves far more dangling bonds than a real film has, and the composition may really crystallise or unmix.", "cell": "Number 3 of 6. One cell's values scatter about the glass's.", "atoms_in_the_cell": {"C": 69, "H": 30, "Si": 22}, "structure": {"method": "A learned potential's quench, last relaxed in r²SCAN+rVV10 by our DFT code.", "cubic_cell_side_angstrom": 9.684, "positions_angstrom": {"C": [[0.2, 5.35, 8.91], [6.82, 1.06, 0.04], [1.31, 2.62, 6.67], [3.44, 3.57, 7.33], [7.46, 4.19, 2.57], [6.38, 9.64, 5.77], [4.49, 7.26, 9.31], [0.84, 1.45, 5.81], [8.27, 2.1, 1.6], [7.7, 7.0, 6.69], [2.75, 5.87, 1.52], [4.84, 4.79, 8.84], [2.22, 3.98, 3.17], [5.98, 3.71, 3.02], [5.7, 7.21, 0.35], [4.76, 4.56, 3.46], [2.66, 8.47, 8.15], [4.51, 9.37, 4.07], [8.04, 3.16, 7.54], [7.54, 3.33, 1.36], [7.91, 7.22, 2.34], [7.1, 2.21, 6.8], [1.32, 0.15, 6.47], [5.08, 2.05, 4.66], [3.04, 0.0, 3.92], [8.3, 1.14, 0.44], [8.94, 7.73, 7.08], [0.47, 5.64, 5.72], [1.14, 3.27, 3.97], [3.93, 8.46, 8.91], [5.12, 0.61, 5.14], [3.59, 3.62, 3.5], [1.29, 1.76, 4.29], [6.61, 3.5, 0.34], [4.24, 1.14, 8.54], [6.33, 4.78, 5.85], [2.65, 5.59, 0.0], [7.24, 0.71, 6.81], [6.13, 2.26, 9.52], [1.49, 6.84, 5.86], [6.02, 9.56, 0.02], [2.3, 0.05, 7.43], [9.07, 8.23, 8.46], [5.64, 8.43, 6.42], [1.47, 6.13, 8.87], [4.73, 9.61, 9.09], [7.69, 8.37, 1.43], [3.18, 4.68, 6.4], [1.86, 4.83, 2.17], [9.33, 8.79, 4.33], [5.84, 4.71, 0.07], [3.79, 2.39, 3.99], [2.63, 2.44, 7.29], [3.91, 5.99, 8.85], [6.05, 5.88, 0.88], [2.76, 1.43, 4.37], [4.89, 2.33, 8.83], [2.28, 9.37, 2.64], [9.58, 1.67, 9.36], [9.39, 5.41, 0.67], [3.04, 1.21, 7.81], [6.47, 8.35, 0.57], [2.72, 0.54, 1.45], [6.42, 7.46, 7.28], [0.47, 4.51, 1.65], [2.22, 1.97, 1.27], [9.21, 5.74, 4.49], [4.43, 3.56, 8.3], [6.28, 2.55, 3.92]], "H": [[5.78, 6.63, 7.53], [6.66, 7.96, 8.2], [2.93, 5.53, 4.25], [2.96, 1.35, 5.44], [6.4, 4.89, 6.93], [3.81, 0.6, 1.49], [0.67, 0.9, 9.24], [9.43, 1.43, 5.77], [2.88, 2.63, 1.8], [8.59, 3.49, 5.09], [2.58, 4.5, 9.6], [8.67, 9.24, 8.57], [2.49, 9.68, 0.54], [2.4, 2.21, 0.2], [4.92, 8.89, 7.08], [0.05, 6.42, 0.94], [8.45, 7.61, 9.12], [7.41, 9.23, 2.1], [4.41, 0.6, 5.97], [6.1, 2.43, 7.16], [7.69, 3.45, 8.52], [5.55, 3.29, 2.12], [6.98, 0.35, 7.79], [5.02, 9.47, 3.11], [8.28, 0.41, 6.68], [2.54, 9.12, 4.72], [4.96, 2.64, 5.59], [8.74, 1.8, 4.12], [8.11, 4.14, 7.04], [0.5, 4.25, 8.72]], "Si": [[4.65, 5.24, 5.25], [9.45, 7.22, 3.35], [4.65, 5.97, 2.25], [9.23, 4.23, 3.39], [7.73, 5.67, 1.51], [7.58, 1.44, 3.26], [1.55, 4.15, 5.63], [9.11, 5.92, 7.28], [4.7, 7.69, 5.0], [9.25, 9.31, 1.1], [7.45, 6.09, 5.12], [0.56, 0.28, 3.2], [7.14, 3.25, 5.33], [2.6, 6.45, 7.37], [1.89, 7.51, 2.33], [0.45, 8.36, 5.91], [2.63, 6.95, 4.45], [6.42, 7.21, 3.48], [0.45, 2.63, 1.23], [7.45, 9.1, 4.32], [0.01, 2.66, 7.91], [1.11, 8.0, 9.21]]}}, "density": {"method": "It's an input.", "g_per_cm3": 2.7}, "pressure": {"method": "The static pressure at that density, in r²SCAN+rVV10 by our DFT code.", "known_error": "It was within 1.5 GPa of VASP's in 19 films. It depends on the quench, and isn't a prediction of a deposited film's stress.", "caution": "Some of these results are doubtful; see the notes after them.", "gpa": 14.0, "notes_on_the_results": {"caution": ["At this density the quenched network is strongly compressed, so the values below aren't those of a film that is free of stress."]}}, "thermal_conductivity": {"method": "Calculated by the harmonic theory of Allen and Feldman, in r²SCAN+rVV10 without spin, by our plane-wave PAW DFT code. That relaxed the cell's atoms again at its volume, to 0.003 eV/Å, and found its force constants by perturbation theory, at 500 eV and the k-point (¼, ¼, ¼). They were interpolated to 4×4×4 wavevectors, with the long-ranged forces of the Born charges. A mode's diffusivity sums its couplings to the others by the heat flux, and we gave that sum's delta function a Gaussian's standard deviation of 2.2 meV, which is four spacings of the lower half of the modes. The modes have Bose–Einstein statistics, and the structure is frozen at every temperature. Anharmonicity, the long free paths of sound waves, any electrons' heat and a film's interfaces are left out.", "known_error": "It failed its check, and can read far too low. For 17 films of silicon nitride, silicon and carbon at room temperature, it gave a median 0.7 of the measured value, and 0.4 to 1.0 for eight in ten. It told them apart no better than one constant does. Hydrogenated silicon came out at a third of the measured value, and a bulk diamond-like carbon at under a tenth. Three carbon films read 0.8 to 1.5 at room temperature, and 0.4 to 0.9 at 100 K.", "cautions": ["Some of these results are doubtful; see the notes after them."], "at_300_k_w_per_m_k": 1.33, "along_x_y_and_z_at_300_k_w_per_m_k": [1.38, 1.58, 1.02], "by_temperature_w_per_m_k": {"100 K": 0.457, "150 K": 0.753, "200 K": 0.992, "250 K": 1.18, "300 K": 1.33, "400 K": 1.53, "500 K": 1.66, "600 K": 1.74}, "notes_on_the_results": {"cautions": ["In this cell, halving or doubling the Gaussian changes the value at 100 K by 24%."]}}, "dielectric_response": {"method": "Perturbation theory in r²SCAN+rVV10 by our DFT code, on a shifted 2×2×2 mesh, with the ions' part from the harmonic modes at Γ. One soft mode can dominate that part in a cell.", "known_error": "These weren't checked against measurements, and defect levels in a quenched cell's gap can inflate them. In 16 cells the electronic constant was a median 7% above that of a method in VASP, and the static one 11%.", "electronic_dielectric_constant": 10.2, "static_dielectric_constant": 12.6, "mean_born_charges_e": {"C": -0.63, "H": -0.1, "Si": 2.12}}, "run_times": ["r²SCAN+rVV10 relaxation, perturbation theory with a field and Allen–Feldman sums in our DFT code (121 atoms): 585 s on 16 vCPUs (AMD EPYC)."]}